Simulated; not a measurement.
{"formula": "MgCu4Ge2", "space_group": "R-3m", "property": "optical response and colour of a metal", "method": {"name": "r²SCAN", "program": "dft", "known_error": "In our tests on 21 metals, its reflectance near 633 nm missed the measured one by 4 percentage points in the median, but by 19 to 28 in copper, TiN and AuAl₂, and in an earlier test by 38 in VN."}, "notes": ["The spectrum is that of independent particles, without local fields or spin–orbit coupling. The free electrons' damping isn't calculated, but taken as 0.1 eV. The transitions between bands are smeared by 0.1 eV, and their lifetimes, which would smooth peaks and dips, are left out.", "A reflectance is a flat surface's at normal incidence, and the colour is that of its mirror reflection in daylight. They and ε are means over polarisations. The film is free-standing and has that mean ε, and the sunlight is AM1.5G. The sphere is far smaller than the wavelength, and a value for a range is a mean over photon energy. The dip is the lowest clear local minimum from 390 to 750 nm, and its place is only rough.", "r²SCAN puts the filled d bands of Cu too high, so any transitions from them begin too low, in a true metal by some tenths of an eV.", "The lowest plasmon is taken as the first energy at which ε₁ rises through zero with an ε₂ under 2, or under 5 if that zero is sharp. The strongest peak of energy loss can lie far higher. Over 8 eV ε₁ often grazes zero, so the plasmon can be many eV wide, and another zero could have counted. Its energy hasn't been tested against measurement."], "structure": {"cell": {"a": 4.092, "c": 21.235}, "sites": [["Mg", "3a", 0, 0, 0], ["Cu", "6c", 0, 0, 0.1396], ["Cu", "6c", 0, 0, 0.4396], ["Ge", "6c", 0, 0, 0.2566]], "relaxed_in": "r²SCAN", "starting_structure": "a calculated one from the Alexandria database"}, "values": {"unscreened_plasma_energy_of_free_electrons_eV": 6.14, "least_unscreened_plasma_energy_over_polarisations_eV": 4.55, "polarisation_of_plasmon_and_onset": "across c", "lowest_plasmon_eV": 15.24, "interband_onset_eV": null, "reflectance_percent": {"450 nm": 47, "550 nm": 60, "633 nm": 64, "650 nm": 66}, "permittivity_at_633_nm": {"ε1": -9.0, "ε2": 15}, "dip_in_reflectance": {"wavelength_nm": 480, "reflectance_percent": 45}, "interband_ε2": {"0.5 eV": 53, "0.75 eV": 44, "1 eV": 25, "1.25 eV": 28, "1.5 eV": 24, "2 eV": 15, "3 eV": 15, "5 eV": 6.9}, "plasmonic_quality_−ε1/ε2_at_633_nm": 0.59, "colour_CIELAB": {"L*": 81, "a*": 3, "b*": 11, "C*": 12}, "sunlight_absorbed_by_an_opaque_piece_percent": 33, "daylight_through_a_10_nm_film_percent": 33, "width_of_hyperbolic_range_eV": 0.0, "absorption_of_a_small_sphere_in_water_um2_per_um3": {"400 to 700 nm": 19, "700 to 1350 nm": 4.0}, "mean_interband_ε2_from_800_to_2500_nm": 33}, "ground_state": {"method": "r²SCAN", "program": "dft", "energy_above_hull_meV_per_atom": 90, "magnetic_order": "none"}, "notes_on_the_results": {"notes": ["The free electrons' plasma energy is 6.14 eV (6.8 across c and 4.5 along c). The plasmon is given for light polarised across c, where the crystal conducts best. That polarisation's ε₁ first rises through zero at 2.81 eV, but with an ε₂ of 11 that is too damped to count as a plasmon. The lowest zero that is sharp, or has little loss, is the plasmon at 15.24 eV.", "Up to 8 eV, the mean ε₂ of the transitions between bands has a local peak of 15 at 3.0 eV. For light polarised across c, the ε₂ of the transitions between bands is already over 1 at 0.3 eV, the lowest energy that is looked at, so no onset is given. A clear window, in which it stays under 1 just above the plasmon, is looked for only where the plasmon lies under 5 eV.", "At 633 nm, depending on the polarisation, it reflects 65% across c and 62% along c, a contrast of 3 points.", "Between 0.5 and 5 eV, a small sphere of it in water absorbs with its most prominent peak at 2.43 eV, where its cross-section for each volume is 26 μm² per μm³ and ε is −3.8 + 8.7i for the polarisation that absorbs most. By 5 eV that cross-section has risen further, to 74. The sphere's plasmon needs ε₁ near −3.5 and a small ε₂.", "From 0.95 eV to 1.34 eV, ε₁ is negative for one polarisation and positive for another, and that is the widest of several such stretches. But to count as hyperbolic it has to be larger in size than ε₂ in both, and no such range is 0.05 eV wide. Within that stretch it comes nearest at 1.08 eV, where ε is −36 + 27i across c and 7.0 + 32i along c."]}, "run_times": {"this_property": ["r²SCAN single point with independent-particle optics (7 atoms, 578 k-points, 289-point k-mesh for the optics, 90 bands, k·p interpolation between the k-points): 70 s on 4 vCPUs (Intel Xeon)."]}}